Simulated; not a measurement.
{"formula": "CrPd2Ag", "space_group": "P4/mmm", "property": "altermagnetism and spin splitting", "method": {"name": "r²SCAN", "program": "dft", "known_error": "Its classing of a given order agreed with a second analysis for all 137 antiferromagnets in our tests, so it is as sure as the calculated order and structure."}, "notes": ["The remaining notes are on the crystal's structure and ground state.", "r²SCAN puts the magnetic metals Cr, Fe and Co too low in energy beside many of their compounds, so one that has been made can seem unstable, most of all where that element is among its competing phases.", "r²SCAN can give a metal moments that are too large, or that the real one lacks, and can choose the wrong order."], "values": {"is_altermagnet": false, "largest_spin_moment_within_a_sphere_μB": 3.65}, "structure": {"cell": {"a": 4.039, "c": 3.78}, "sites": [["Cr", "1a", 0, 0, 0], ["Pd", "2e", 0, 0.5, 0.5], ["Ag", "1c", 0.5, 0.5, 0]], "relaxed_in": "r²SCAN", "starting_structure": "a calculated one from the Alexandria database"}, "ground_state": {"method": "r²SCAN", "program": "dft", "energy_above_hull_meV_per_atom": 41, "magnetic_order": "antiferromagnetic"}, "notes_on_the_results": {"notes": ["In the calculated order, spins are opposed in all of the Cr–Cr pairs at 3.78 Å and in all at 4.04 Å. The real crystal's pattern can be another.", "It isn't an altermagnet, since a translation takes one spin's atoms to the other's, which makes the two spins' bands the same at every k-point. None of the orders that were searched is one."]}}